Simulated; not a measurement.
{"what": "The passage of one Cr atom through monolayer h-BN with a single B vacancy, at 4% biaxial tension.", "series": ["Metals through monolayer h-BN with a single B vacancy, at 4% biaxial tension (the metal changes)", "Cr through monolayer h-BN with a single B vacancy, under biaxial tension (the strain changes)"], "method": "Plane-wave PAW DFT in our DFT code, with a smooth cutoff about 510 eV, Gaussian smearing of 0.01 eV, a dipole correction and a search for lower electronic states at each minimum and top. Structures, and every value that names no other method, are from r²SCAN+rVV10 on Γ alone, at its own lattice constant. The values of HSE06+rVV10, rev-vdW-DF2, RPBE are single points at those structures, and not their own minima or saddles. HSE06's rVV10 has our DFT code's own fitted damping. RPBE has no dispersion. The periodic cell is neutral, with one guest, and the sheet free-standing, with no substrate, metal film or field. Energies are static, with no zero-point or thermal terms, and with collinear spin and no spin–orbit coupling.", "search": "The learned potential PET-MAD-S 1.6 proposed the structures: it dropped the atom on up to ten spots of each face (or of one, where they're alike) and put it at 16 random places in the sheet, all within 2.3 Å of the defect's middle, and relaxed 1 way through, of which 1 had its minima relaxed in DFT. The minima and tops given here were then relaxed in r²SCAN+rVV10, with every atom free and the cell fixed, the tops by a climbing elastic band. The atom was also dropped into the widest channel in r²SCAN+rVV10 itself. The path is the lowest over all those hops, which may be joined through copies by symmetry. Hops that looked far lower than the highest weren't climbed. No path was tried on which the atom stays behind in place of one of the sheet's, so a lower route may exist.", "lab_check": "The barriers are unchecked, as we found no measured one for a metal's passage through a known opening. Against related measurements, mostly on supported sheets or bulk crystals, r²SCAN+rVV10 missed two of our marks. Taking a top under the free atom's energy plus 0.3 eV as passable, it gave 4 of 5 reported outcomes (3 of them inferred with DFT's help), but not the only one that was blocked, Au at bilayer silica. For K on graphene it gave a binding 46% (0.46 eV) stronger, and a height just over 7% lower, than those on graphite, against marks of 25% and 7%. It met our marks on 6 bond lengths in graphene's holes (1.2% off on average; 4 are EXAFS fits of N-doped carbon powders) and on adatoms' sites and magnetism (5 of 6 right, but not Co's site).", "known_errors": "The search can miss a lower path or minimum. A second one, with other random starts and twice the effort, moved 5 of 58 random cases' barriers by over 0.1 eV: one down by 0.4 eV (53%), and four up by 8 to 14%. Another learned potential led DFT to a barrier over 0.1 eV lower in 2 of 27 (by 4 to 5%), and to such a deeper minimum in 1 of 28 (by 7% of its binding). Cells about twice as large moved 10 barriers by 0.05 eV on average (1.5% of their mean, but 45% of the smallest), and their binding energies by up to 7%, though the cases that depend most on the k-mesh weren't among them. In 4 cases VASP, on the same structures, differed by up to 0.02 eV in the barrier (at most 8%) and up to 0.13 eV in the binding energy (29% of that one).", "definitions": "A minimum counts if the guest has pulled none of the sheet's atoms from its place and lies within 3.1 Å of the defect's axis, or else only where no other was found. A landing is the lowest such one that an atom dropped from that side relaxed into, which can lie within the sheet, or at which the proposed paths stopped at over 0.5 Å from the middle on that side, if the way from there has the same top. A barrier is the path's top over that landing, so it leaves out the energy to get away again afterwards. The binding energy is the free atom's and the empty sheet's, less that of the deepest minimum that counts, which needn't lie on the path. A height is over the sheet's middle plane, as that lies about the atom. The solid metal is antiferromagnetic bcc Cr.", "empty_sheet": {"cell": "N36B35", "unstrained_lattice_constant_A": 2.499, "faces_are_alike": true, "widest_straight_channel_radius_to_the_nuclei_A": 1.78, "buckling_A": 0.0, "cell_moment_muB": {"r²SCAN+rVV10": 1.0, "HSE06+rVV10": 1.0, "rev-vdW-DF2": 1.0, "RPBE": 1.0}, "highest_filled_and_lowest_empty_level_from_the_upper_vacuum_eV": {"r²SCAN+rVV10": [-6.18, -4.76], "HSE06+rVV10": [-6.73, -4.4]}, "about": "This is the lowest form that was found from starts near the plain cut. One whose atoms have hopped to other sites could be lower.", "largest_move_as_the_opening_relaxed_A": 0.3}, "free_atom_moment_muB": {"r²SCAN+rVV10": 6.0, "HSE06+rVV10": 6.0, "rev-vdW-DF2": 6.0, "RPBE": 6.0}, "outcome": "In r²SCAN+rVV10 the opening holds the atom 9.0 eV more tightly than the perfect sheet does, so getting away costs more than passing.", "energies": {"barrier_from_above_eV": {"r²SCAN+rVV10": 0.78, "HSE06+rVV10": 0.64, "rev-vdW-DF2": 0.61, "RPBE": 0.73}, "binding_energy_eV": {"r²SCAN+rVV10": 9.31, "HSE06+rVV10": 9.17, "rev-vdW-DF2": 9.61, "RPBE": 8.75}, "top_over_the_free_atom_eV": {"r²SCAN+rVV10": -8.53, "HSE06+rVV10": -8.54, "rev-vdW-DF2": -9.0, "RPBE": -8.02}, "deepest_minimum_over_the_solid_metal_eV": {"r²SCAN+rVV10": -5.56}, "top_over_the_solid_metal_eV": {"r²SCAN+rVV10": -4.78}, "deepest_minimum_over_an_adatom_on_the_perfect_sheet_eV": {"r²SCAN+rVV10": -9.0, "HSE06+rVV10": -8.96, "rev-vdW-DF2": -9.32, "RPBE": -8.85}, "top_over_an_adatom_on_the_perfect_sheet_eV": {"r²SCAN+rVV10": -8.22, "HSE06+rVV10": -8.32, "rev-vdW-DF2": -8.71, "RPBE": -8.11}}, "agreement": {"barrier_from_above": "The 4 functionals span 0.17 eV (22% of r²SCAN+rVV10's value), and agree on the sign.", "binding_energy": "The 4 functionals span 0.86 eV (9% of r²SCAN+rVV10's value), and agree on the sign.", "top_over_the_free_atom": "The 4 functionals span 0.98 eV (11% of r²SCAN+rVV10's value), and agree on the sign."}, "rates": {"about": "log₁₀ of the passages a second of an atom at the upper landing, by Arrhenius's law with an assumed, and not calculated, attempt frequency of 10¹³ per second. It leaves out getting away on the far side, and the atom's leaving by easier ways.", "at_100_C": {"r²SCAN+rVV10": 2.5, "HSE06+rVV10": 4.4, "rev-vdW-DF2": 4.8, "RPBE": 3.1, "spread_in_decades": 2.3}, "at_400_C": {"r²SCAN+rVV10": 7.2, "HSE06+rVV10": 8.2, "rev-vdW-DF2": 8.4, "RPBE": 7.5, "spread_in_decades": 1.3}}, "landing_from_above": {"height_A": 0.76, "nearest_neighbours_A": {"N": [1.84, 1.84, 1.84]}, "guest_hirshfeld_moment_muB": 2.81, "guest_bader_charge_e": 1.49, "largest_move_of_a_sheet_atom_A": 0.17, "cell_moment_muB": {"r²SCAN+rVV10": 3.0, "HSE06+rVV10": 3.0, "rev-vdW-DF2": 3.0, "RPBE": 3.0}, "highest_filled_and_lowest_empty_level_from_the_upper_vacuum_eV": {"r²SCAN+rVV10": [-5.25, -2.63], "HSE06+rVV10": [-6.16, -2.19]}}, "top_of_the_path": {"height_A": -0.0, "nearest_neighbours_A": {"N": [1.79, 1.79, 1.79]}, "guest_hirshfeld_moment_muB": 2.79, "guest_bader_charge_e": 1.49, "largest_move_of_a_sheet_atom_A": 0.07, "cell_moment_muB": {"r²SCAN+rVV10": 3.0, "HSE06+rVV10": 3.0, "rev-vdW-DF2": 3.0, "RPBE": 3.0}, "highest_filled_and_lowest_empty_level_from_the_upper_vacuum_eV": {"r²SCAN+rVV10": [-4.84, -2.98], "HSE06+rVV10": [-5.95, -2.36]}, "energy_of_bending_the_sheet_alone_eV": 0.38}, "path": {"about": "From above to below, in r²SCAN+rVV10. Energies count from the landing from above, and the images' include the smearing's entropy.", "steps": [{"minimum_eV": 0.0, "height_A": 0.76, "nearest_neighbours_A": {"N": [1.84, 1.84, 1.84]}}, {"hop": "climbed", "top_eV": 0.78, "images_height_A": [0.76, 0.59, -0.0, -0.59, -0.76], "images_eV": [0.0, 0.1, 0.78, 0.1, 0.0], "images_cell_moment_muB": [3.0, 3.0, 3.0, 3.0, 3.0]}, {"minimum_eV": 0.0, "height_A": -0.76, "nearest_neighbours_A": {"N": [1.84, 1.84, 1.84]}}], "crosses_this_far_from_the_axis_A": 0.0}, "structures": {"about": "Cartesian positions in Å, from r²SCAN+rVV10, of the guest and of 24 of the sheet's atoms about its way.", "cell": [[15.596, 0.0, 0.0], [-7.798, 13.507, 0.0], [0.0, 0.0, 14.0]], "empty": ["N 1.55 -0.91 0.00", "B -1.35 2.31 0.00", "N -0.01 1.80 0.00", "N -1.32 3.81 0.00", "B 1.33 -2.32 0.00", "N 2.64 -3.05 0.00", "B 2.66 0.01 0.00", "N 3.95 -0.76 0.00", "B 1.34 2.30 0.00", "N 2.62 1.51 0.00", "B 0.00 4.53 0.00", "N 1.31 3.80 0.00", "B 3.93 -2.27 0.00", "B 3.91 2.26 0.00", "N -3.95 -0.76 0.00", "B -3.92 -2.26 0.00", "N -2.63 -3.04 0.00", "B -2.66 0.02 0.00", "N -1.54 -0.89 0.00", "B -3.92 2.26 0.00", "N -2.62 1.52 0.00", "B 0.00 -4.52 0.00", "B -1.32 -2.31 0.00", "N 0.00 -3.03 0.00"], "landing_from_above": ["Cr 0.00 0.00 0.83", "N 1.48 -0.85 0.14", "B -1.32 2.33 0.05", "N 0.00 1.70 0.14", "N -1.32 3.81 -0.01", "B 1.35 -2.31 0.04", "N 2.64 -3.05 -0.01", "B 2.67 -0.02 0.04", "N 3.96 -0.76 -0.01", "B 1.32 2.33 0.04", "N 2.61 1.51 0.04", "B 0.00 4.54 -0.01", "N 1.32 3.81 -0.01", "B 3.93 -2.27 -0.02", "B 3.91 2.26 0.01", "N -3.96 -0.76 -0.01", "B -3.93 -2.27 -0.01", "N -2.64 -3.05 -0.01", "B -2.67 -0.02 0.04", "N -1.48 -0.85 0.14", "B -3.91 2.26 0.01", "N -2.61 1.51 0.04", "B 0.00 -4.51 0.01", "B -1.35 -2.31 0.04", "N 0.00 -3.02 0.04"], "top_of_the_path": ["Cr 0.00 0.00 0.00", "N 1.55 -0.90 0.00", "B -1.33 2.36 0.00", "N 0.00 1.79 0.00", "N -1.33 3.84 0.00", "B 1.38 -2.34 0.00", "N 2.66 -3.07 0.00", "B 2.71 -0.03 0.00", "N 3.99 -0.77 0.00", "B 1.33 2.36 0.00", "N 2.62 1.51 0.00", "B 0.00 4.55 0.00", "N 1.33 3.84 0.00", "B 3.94 -2.28 0.00", "B 3.91 2.26 0.00", "N -3.99 -0.77 0.00", "B -3.94 -2.28 0.00", "N -2.66 -3.07 0.00", "B -2.71 -0.03 0.00", "N -1.55 -0.90 0.00", "B -3.91 2.26 0.00", "N -2.62 1.51 0.00", "B 0.00 -4.52 0.00", "B -1.38 -2.34 0.00", "N 0.00 -3.02 0.00"]}, "run_times": ["relaxation with r²SCAN+rVV10 in our DFT code (2 atoms): 4 s on 8 vCPUs (AMD EPYC).", "starting structures, relaxed by the learned potential PET-MAD-S 1.6 (71 atoms): 55 s on 4 vCPUs (AMD EPYC).", "r²SCAN+rVV10 relaxations in our DFT code, with searches for lower electronic states, 17 runs (71 to 72 atoms): 117 to 261 s each on 16 vCPUs (AMD EPYC, Intel Xeon).", "a search for resting places and paths, by the learned potential PET-MAD-S 1.6 (72 atoms): 128 s on 8 vCPUs (AMD EPYC).", "r²SCAN+rVV10 climbing elastic band in our DFT code, with a search for lower electronic states at its top (72 atoms): 330 s on 16 vCPUs (AMD EPYC).", "single points in our DFT code, with searches for lower electronic states, by r²SCAN+rVV10, rev-vdW-DF2, RPBE, 4 runs (1 to 72 atoms): 37 to 193 s each on 16 vCPUs (AMD EPYC).", "HSE06+rVV10 single point in our DFT code, started from r²SCAN+rVV10's, with searches for lower electronic states, 3 runs (1 to 72 atoms): 13 to 30 s each on one H100.", "single points in our DFT code, with searches for lower electronic states, by r²SCAN+rVV10 (71 atoms): 37 s on 16 vCPUs (AMD EPYC).", "HSE06+rVV10 single point in our DFT code, started from r²SCAN+rVV10's, with searches for lower electronic states (71 atoms): 28 s on one H200.", "r²SCAN+rVV10 relaxation of the solid metal in our DFT code (2 atoms): 12 s on 8 vCPUs (AMD EPYC)."]}